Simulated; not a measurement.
{"formula": "ScZrAl2", "space_group": "P4/mmm", "property": "surface energy and work function", "of": {"face": "(1 0 0)", "termination": "half a plane of Al, with ScZr at 1.52 Å beneath it as cut"}, "method": {"name": "r²SCAN on a slab", "program": "dft", "known_error": "In our r²SCAN tests on four faces of Fe and Ni, work functions were 0.25 to 1.0 eV too low, and Fe's mean surface energy matched measurement; other magnets' are untested."}, "notes": ["The slab was started in the crystal's magnetic order, and no other was tried at the face.", "The surface stress is rough: in our test on one face of a metal, it went from 0.8 to 1.9 N/m with the mesh and the thickness.", "The cut leaves half of one plane on each side, and a face that ends in a whole plane can have very different values.", "The slab is bare and stoichiometric. A learned potential (PET-OMat) chose its cut and starting positions, from which r²SCAN relaxed it. A reconstruction may have been missed, and no other thickness was tried."], "caution": "The crystal's structure or ground state is in some doubt; see the notes after the results.", "structure": {"cell": {"a": 3.035, "c": 8.38}, "sites": [["Sc", "1a", 0, 0, 0], ["Zr", "1b", 0, 0, 0.5], ["Al", "2h", 0.5, 0.5, 0.2511]], "relaxed_in": "r²SCAN", "starting_structure": "a calculated one from the Alexandria database", "slab": {"atoms": 32, "thickness_A": 12.1, "surface_cell": {"a": 3.04, "b": 16.76, "gamma": 90.0}}}, "values": {"surface_energy_J_per_m2": 1.69, "work_function_eV": 4.07, "tensile_surface_stress_averaged_over_directions_N_per_m": 1.2, "outer_atoms_move_out_from_slab_middle_A": {"Al": -0.21}}, "ground_state": {"method": "r²SCAN", "program": "dft", "energy_above_hull_meV_per_atom": 39, "magnetic_order": "antiferromagnetic", "kind_of_order_is_decided_in_this_method": false}, "notes_on_the_results": {"notes": ["The cut breaks 15.7 Sc–Al (3.01 Å), 15.7 Zr–Al (2.99 Å), 7.9 Al–Al (3.04 Å), 3.9 Sc–Sc (3.04 Å) and 3.9 Zr–Zr (3.04 Å) bonds per nm², for the two new faces together.", "Another cut of this face gives 1.78 J/m², as the mean of its two sides.", "The remaining notes are on the crystal's structure and ground state.", "The magnetic order is undecided, since the lowest states are too close to rank with confidence. DFT often gives a metal weak moments that the real one lacks, so this one's may not be real."]}, "run_times": {"this_property": ["The learned potential PET-OMat, first guess at the structure, which DFT may not use (8 atoms): 11 s on 4 vCPUs (AMD EPYC).", "The learned potential PET-OMat, screening and relaxations of candidate slabs, 3 runs (at most 96 atoms): from 22 s (1 face) to 2.3 min (14 faces) on 16 vCPUs (AMD EPYC), summing to 3.1 min.", "r²SCAN relaxation in a fixed cell, 5 runs (spin-polarised, cell with vacuum): from 21 s (8 atoms, 144 k-points, 4 steps) to 4.8 min (32 atoms, 36 k-points, 5 steps) on 16 vCPUs, summing to 10 min.", "r²SCAN single point, 6 runs (spin-polarised): from 9 s (8 atoms, 1,296 k-points) to 3.7 min (32 atoms, 72 k-points, cell with vacuum) on 16 vCPUs, summing to 9.3 min.", "r²SCAN single point (8 atoms, 324 k-points, spin-polarised, cell with vacuum): 64 s on 4 vCPUs (Intel Xeon).", "Together these used 6.0 vCPU-hours.", "These runs were for 4 cuts of its faces together."]}}